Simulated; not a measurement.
{"formula": "Tl2HCl3", "space_group": "P-1", "property": "spin–orbit splittings at the band edges", "method": {"name": "r²SCAN with spin–orbit coupling", "program": "dft", "known_error": "In our tests on 11 semiconductors with no atom heavier than tellurium, r²SCAN's split-off energies were typically 5% under the measured ones (in Carrier and Wei, arXiv:cond-mat/0403409), while its gaps are usually too narrow, and its spin splittings have had only one test against measurement (Sakano et al., arXiv:1205.3005)."}, "notes": ["The bands, and so the gap, were made self-consistent with spin–orbit coupling, with no atom moved.", "The crystal has an inversion, which with time reversal keeps every level twofold, so no band's spins are split.", "Coordinates of k are in the reciprocal axes of the conventional cell.", "The remaining notes are on the crystal's structure and ground state.", "Without spin–orbit coupling, the gap in r²SCAN+rVV10 of a halide of Tl or Pb is typically about 10% too narrow.", "With spin–orbit coupling a gap in r²SCAN+rVV10 is usually too narrow, so it needn't be nearer the real one than the gap without."], "caution": "The crystal's structure or ground state is in some doubt; see the notes after the results.", "structure": {"cell": {"a": 5.271, "b": 6.517, "c": 10.647, "alpha": 93, "beta": 113.85, "gamma": 86.91}, "sites": [["Tl", "2i", 0.1293, 0.2741, 0.3976], ["Tl", "2i", 0.1913, 0.271, 0.936], ["H", "2i", 0.3669, 0.6583, 0.3218], ["Cl", "2i", 0.195, 0.8056, 0.4098], ["Cl", "2i", 0.1787, 0.8109, 0.9056], ["Cl", "2i", 0.5058, 0.4754, 0.7448]], "relaxed_in": "r²SCAN+rVV10", "starting_structure": "a calculated one from the Alexandria database"}, "values": {"r²SCAN_gap_without_the_coupling_eV": 3.81, "r²SCAN_gap_with_the_coupling_eV": 3.49, "valence_top_at": "near k = (0.29, 0.5, −0.58)", "conduction_bottom_at": "zone-boundary point k = (0, 0.5, 0)", "valence_spin_splitting_meV": 0, "valence_spin_splitting_coefficient_α_eV_Å": 0, "conduction_spin_splitting_meV": 0, "conduction_spin_splitting_coefficient_α_eV_Å": 0}, "ground_state": {"method": "r²SCAN+rVV10", "program": "dft", "energy_above_hull_meV_per_atom": 40, "magnetic_order": "none"}, "notes_on_the_results": {"notes": ["Without the coupling, neither edge is a threefold level that lies clear of the other bands, so no split-off energy is given.", "The remaining notes are on the crystal's structure and ground state.", "The crystal's relaxation moved far from the starting structure."]}, "run_times": {"this_property": ["r²SCAN single point (12 atoms, 30 k-points): 16 s on 4 vCPUs (Intel Xeon).", "r²SCAN single point (12 atoms, 112 k-points): 19 s on 16 vCPUs (Intel Xeon).", "r²SCAN single point with band energies, 3 runs (12 atoms, 30 k-points): from 11 s to 13 s (both of those: bands at 75 k-points) on 16 vCPUs (Intel Xeon), summing to 36 s.", "r²SCAN+SOC single point with band energies (12 atoms, 30 k-points, with a search for the band edges over many further k-points): 13 s on 16 vCPUs (Intel Xeon).", "Together these used 19 vCPU-minutes."]}}